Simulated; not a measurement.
{"formula": "Ga2TeS2", "space_group": "I4_1md", "property": "point defect", "of": {"defect": "Mg on Ga's site"}, "method": {"name": "r²SCAN+rVV10 supercell at one k-point, searched from several starting structures in PBEsol, corrected for its size, and set against HSE06's band edges", "program": "VASP 6.6.1, with our DFT code for the band edges and the permittivity, and pydefect 0.10.1 for the correction", "known_error": "Twenty-four acceptors' levels were 0.26 eV from measured ones on average, and mostly too deep; formation energies were 0.5 eV off for Schottky and Frenkel pairs, nearly all in halides, and a like calculation of neutral oxygen vacancies was 0.8 eV off."}, "notes": ["Charges from +1 to −1 were calculated, in a supercell of 50 atoms whose images lie 10.1 Å apart. There, at one mean-value k-point, away from Γ, VASP relaxed ten defect structures with PBEsol, and then, with r²SCAN+rVV10, the best at each charge that the defect held. A relaxation stops, often at its first step in the second functional, once it is predicted to gain under 4 meV more in the first or 8 meV in the second, and that gain is counted. One that runs out of steps may have up to 50 meV left. The size correction (after Kumagai and Oba) uses a static permittivity of 7.4 to 9.1 by axis.", "Only the nearest neighbours are listed, so longer bonds may be left out.", "The remaining notes are on the crystal's structure and ground state.", "The gap in r²SCAN+rVV10 is typically 20 to 30% too narrow, by our tests.", "With spin–orbit coupling a gap in r²SCAN+rVV10 is usually too narrow, so it needn't be nearer the real one than the gap without."], "caution": "Some of these results are doubtful; see the notes after them.", "structure": {"cell": {"a": 7.079, "c": 10.117}, "sites": [["Ga", "8b", 0, 0.2222, 0], ["Te", "4a", 0, 0, 0.5883], ["S", "8b", 0, 0.2579, 0.2248]], "relaxed_in": "r²SCAN+rVV10", "starting_structure": "a calculated one from the Materials Project"}, "values": {"stable_charges": null, "transition_levels": null, "formation_energy_with_fermi_level_at_valence_band_top_eV": null, "formation_energy_with_fermi_level_in_mid_gap_eV": null}, "ground_state": {"method": "r²SCAN+rVV10", "program": "our DFT code", "energy_above_hull_meV_per_atom": 0, "magnetic_order": "none"}, "notes_on_the_results": {"notes": ["The band edges are HSE06's, by our DFT code, 3.0 eV apart. Aligned by the mean electrostatic potential, HSE06's valence-band top lies 0.30 eV below r²SCAN+rVV10's, and its conduction-band bottom 0.28 eV above r²SCAN+rVV10's, whose gap is 2.43 eV with the supercell's settings. These values leave out spin–orbit coupling, which narrows the ground state's gap by 0.12 eV. Unless it is said below, a deep level stays put while those edges move, so its depth changes by that edge's shift.", "The defect's levels aren't settled, since at a charge of +1 the whole cell rearranged. Started from the same rearrangement, the perfect supercell gains nothing that matters in PBEsol, so the rearrangement is the defect's own, and reaches too far for this cell.", "The study goes on without counting those runs of the defect, so none of the numbers below is settled. As the Fermi level rises through the gap, the defect's charge goes from 0 to −1. (0/−1) lies 0.74 eV above the valence-band top and 2.28 eV below the conduction-band bottom: its hole traps itself on a pair of Te that were 4.27 Å apart. That comes from the closed shell's own orbital, counted from the band edge, which avoids the self-interaction that spreads such a carrier. This level moves with that edge, so HSE06's shift is no part of its depth.", "At a charge of −1, it has 3 S at 2.40 to 2.45 Å and 1 Te at 2.70 Å, where Ga had 3 S at 2.29 to 2.34 Å and 1 Te at 2.56 Å. At a charge of 0 the defect has the trapped hole. It is shared by two Te, which close from 4.27 to 3.68 Å and hold 47% and 31% of its orbital.", "Formation energy, not settled: 0.65 eV with the Fermi level in mid-gap (1.42 eV at the valence-band top and −0.86 eV at the conduction-band bottom), under the conditions of growth that favour the defect most, with chemical potentials, counted from the elements at 0 K, of −2.59 eV for Mg and −0.88 eV for Ga, in equilibrium with solid Ga₂Te₃ from the Materials Project, solid Ga₂Te₅ from the Materials Project and solid MgGa₂S₄ from the Materials Project. Where the energy is below zero, the defect would form until it had moved the Fermi level.", "At a charge of 0 the defect can capture an electron from the conduction-band bottom, which frees 2.28 eV. Its luminescence isn't settled, since its levels aren't, so these numbers are only for information. The atoms then move, by 6.6 amu^½ Å in mass-weighted distance, and give 0.50 eV to phonons, so the emission peaks at 1.78 eV. Of that relaxation, 0.09 eV is the correction for the cell's size, mostly for the ions' polarisation beyond it. The motion and its forces are only those within the cell. By the forces that set off that motion, the phonons' mean energy is 20 meV, and so the Huang–Rhys factor is 26. That makes the band 0.23 eV wide at half its height in the cold, and 0.39 eV at 300 K. The two states' parabolas cross 1.6 eV up, which is the classical barrier to capture without light. Any error in HSE06's gap passes into these energies.", "At a charge of +1 at least one starting structure didn't settle, or rearranged the whole cell, and is left out.", "These further numbers aren't settled. Another state at a charge of +1 isn't counted, since the whole cell rearranged. If it is counted, then by r²SCAN+rVV10's own states, at +1 and −1, without the trapped one, (+1/−1) lies 0.41 eV above the valence-band top."]}, "run_times": {"this_property": ["Our DFT code, r²SCAN single point, 2 runs (10 atoms): 7 s (75 k-points) and 13 s (144 k-points) on 4 vCPUs.", "Our DFT code, r²SCAN single point with band energies, 3 runs (10 atoms, 75 k-points): from 12 s (bands at 4 k-points) to 16 s (bands at 43 k-points) on 4 vCPUs, summing to 42 s.", "Our DFT code, HSE06 single point with band energies (10 atoms, 75 k-points, bands at 2 k-points): 81 s on 16 vCPUs (AMD EPYC).", "Our DFT code, r²SCAN DFPT Γ-point phonons, permittivity and Born charges with their ground state (10 atoms, 75 k-points, further k-points of its own for the field's response): 33 s on 16 vCPUs (AMD EPYC).", "pydefect, finite-size charge corrections, 16 runs: 2 to 4 s each on 4 vCPUs, summing to 46 s.", "Its runs, timed or not, include those on the perfect crystal, and any on an element, but not those behind its hull of competing phases."]}}